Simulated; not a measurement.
{"material": "amorphous SiO₂/largely crystalline HfO₂ with an oxide layer of 50% Dy and 50% Y", "family": "dipole layers between amorphous silica and largely crystalline hafnia", "design": {"dopant": "Dy", "codopant": "Y", "share": 50}, "added_cations_1e14_per_cm2": {"Dy": 3.63, "Y": 3.63}, "method": "Learned potentials made this structure. NEP89 quenched the two films, and PET-MAD relaxed them, and then, with every mass set to 25 u, melted the middle of the stack at 5000 K, held it at 3200 K for 4.5 ps, cooled it to 1400 K in 9 ps and then to 100 K, and relaxed it. r²SCAN in our DFT code at 500 eV (PAW, Γ point, dipole correction) then relaxed it for up to 12 steps, towards 0.12 eV/Å. Atoms tagged 0 stayed where the potentials put them, and those tagged 2 moved as one body. The undoped stacks' and crystalline oxides' values were calculated beforehand in our DFT code, with the same PAW files. A threshold shift is the vacuum step of a blank, which is the same stack with a layer of HfO₂, less this stack's. The learned potential is poor for open 4f shells, so it melted Y in place of Dy, and only the DFT relaxation tells the two apart. There Dy is trivalent, with its 4f electrons held in the core, so their levels are left out of the gap.", "check_against_measurements": "This method missed its check: for six elements, differences between mean shifts were 0.32 V off, where 0.25 was allowed and predicting no change gives 0.44. That supports a large change's direction, and not its size. The other quantities are unchecked. Measured with Dy alone, in other stacks: about −0.25 V from a 1 nm cap, of which an unknown share reached the interface (Van Elshocht et al., Journal of Vacuum Science and Technology B 27, 209, 2009). Measured with Y alone, in other stacks: −0.14 V for 0.1 nm of its oxide, and −0.22 V for 0.7 nm (Zheng et al., IEEE Transactions on Electron Devices, 2022).", "limits": "There is no silicon channel, gate metal or fixed charge, and the layer was put at the interface by hand. The potentials have no explicit long-range electrostatics. PET-MAD's energies favour large dipoles more than r²SCAN's do, so it probably exaggerates differences between layers. The slab's free faces can set its gap. The melt's height is fixed by an assumed volume for each oxide, which the added thickness mostly repeats.", "note": "This is one small glass. Its step scatters from glass to glass by 0.6 to 1.2 V, depending on the layer, so only the mean of many is a prediction. A state's shares are as our DFT code divides it among the atoms, and another division would give other shares.", "caution": "Some of these results are doubtful; see the notes after them.", "zero_of_the_shifts": "The blank only adds HfO₂ to HfO₂, which should shift nothing, yet its vacuum step lies 0.26 ± 0.05 V from that of the stack with no layer, for an unknown cause. So the zero of these shifts is unsure by about that much, and those from the blank were mostly more negative than the measured ones.", "threshold_shift_of_all_cells_V": {"mean": -0.301, "standard_error": 0.07, "cells": 128, "mean_from_the_stack_with_no_layer": -0.036}, "r2SCAN": {"vacuum_step_hafnia_less_silica_eV": -0.135, "slab_gap_eV": 4.079, "highest_filled_state_shares": {"O": 0.93, "Si": 0.0, "Hf": 0.06, "Dy": 0.0, "Y": 0.0}, "lowest_empty_state_shares": {"O": 0.67, "Si": 0.24, "Hf": 0.01, "Dy": 0.03, "Y": 0.04}, "threshold_shift_V": -0.599, "largest_force_left_eV_per_angstrom": 0.064, "dopants": {"Dy": {"effective_coordination_number": 4.56, "oxygen_bond_angstrom": 2.211, "share_of_its_oxygens_on_Si": 0.63, "share_of_its_oxygens_on_Hf": 0.42}, "Y": {"effective_coordination_number": 5.47, "oxygen_bond_angstrom": 2.308, "share_of_its_oxygens_on_Si": 0.45, "share_of_its_oxygens_on_Hf": 0.68}}, "Si_O_Si_bridges": 40, "oxygens_on_one_Si": 16, "O_O_bonds": 0}, "structure_from_the_learned_potentials": {"cell_angstrom": [10.5, 10.5, 29.0], "elements": "O O Si O O O O O O O Si O O O Si Si O O Si Si O O Si Si O O Si O Si Si O Si Si Si Si Si O Si Si O Si O Si O O O O O Si O O O O O O Si O O O O O O O Si O O Si O O O O O O Hf Hf Hf O O O Hf O O O O O Hf O O O Hf Hf Hf O O O Hf O O O O O Hf O O O O O O O Hf O O O O Hf O Hf O O Hf Hf O O O Hf O O O O O Hf O Hf Hf Hf Hf O Hf O O O Hf O Hf Dy O O O O O O O Dy Dy Y O Y Y Y O O Dy O O", "tags": "10100010110100101111011010000011100011111111101011110000100000100001011122112221211122111112122221211212212122121111121221112222222111121112222111111111111111111111", "positions_angstrom": [[8.268, 8.553, 10.048], [10.096, 2.97, 6.041], [1.429, 9.765, 11.074], [10.276, 7.886, 8.164], [8.275, 9.634, 7.52], [0.673, 5.413, 7.282], [5.417, 3.961, 10.634], [6.567, 9.819, 5.376], [1.098, 6.551, 9.818], [1.489, 0.851, 11.616], [7.968, 6.648, 6.39], [8.559, 2.627, 13.984], [10.433, 0.871, 7.585], [6.603, 4.826, 8.382], [6.866, 7.314, 13.873], [10.237, 1.318, 6.03], [3.238, 2.124, 15.524], [4.464, 0.615, 13.445], [5.298, 0.308, 12.107], [0.43, 6.999, 11.255], [8.426, 7.992, 5.534], [2.912, 6.965, 16.287], [4.432, 2.682, 10.22], [3.906, 7.888, 7.94], [0.226, 8.719, 11.461], [9.047, 0.356, 5.406], [1.273, 0.52, 8.416], [5.052, 3.951, 6.56], [8.095, 9.594, 5.908], [8.754, 8.41, 8.472], [7.464, 8.03, 15.178], [4.101, 8.269, 11.058], [1.564, 2.299, 10.723], [2.573, 0.771, 5.876], [4.541, 2.48, 7.011], [5.128, 10.182, 6.041], [2.765, 9.088, 11.616], [9.619, 1.404, 14.416], [7.957, 7.24, 11.116], [7.534, 8.042, 12.474], [6.763, 4.705, 9.98], [4.183, 6.783, 11.589], [2.898, 3.67, 15.284], [3.0, 3.033, 10.969], [1.162, 6.448, 12.521], [2.347, 10.496, 7.312], [9.029, 1.445, 10.111], [4.578, 6.407, 7.791], [9.351, 3.004, 9.936], [8.065, 3.884, 10.456], [6.834, 6.218, 10.591], [1.702, 1.858, 9.176], [7.896, 7.128, 7.959], [5.435, 1.147, 6.723], [3.135, 2.264, 6.215], [9.962, 4.317, 7.003], [5.277, 9.282, 11.551], [4.354, 2.448, 8.617], [2.32, 7.533, 7.701], [6.473, 6.124, 6.032], [8.878, 5.3, 6.28], [1.109, 0.936, 5.195], [4.083, 8.421, 9.441], [0.96, 6.769, 8.176], [9.624, 3.639, 8.45], [4.681, 8.892, 6.926], [5.628, 5.337, 7.183], [0.248, 3.228, 10.853], [3.78, 10.468, 5.117], [9.37, 6.502, 11.201], [2.834, 4.335, 13.801], [1.179, 9.846, 9.489], [5.901, 5.793, 21.873], [7.156, 2.291, 23.454], [8.644, 3.738, 18.413], [5.681, 2.417, 19.731], [8.624, 5.795, 22.059], [5.902, 2.292, 21.872], [5.864, 0.542, 23.829], [5.89, 9.105, 19.448], [5.862, 7.548, 23.828], [9.897, 2.19, 18.074], [9.436, 5.591, 18.166], [1.482, 6.764, 18.393], [0.609, 4.044, 23.821], [9.74, 7.544, 22.347], [6.29, 0.794, 16.726], [4.705, 7.571, 20.297], [4.039, 4.588, 16.02], [7.91, 4.39, 14.794], [8.076, 0.769, 17.592], [7.158, 9.29, 23.454], [2.504, 9.964, 15.993], [3.376, 2.294, 22.068], [5.904, 9.288, 21.871], [9.739, 4.043, 22.346], [0.61, 0.543, 23.821], [0.32, 7.71, 15.592], [8.626, 9.292, 22.06], [6.75, 4.351, 18.839], [6.687, 7.281, 18.628], [4.488, 7.546, 22.359], [4.588, 5.67, 18.075], [8.306, 7.542, 23.877], [3.051, 4.044, 23.881], [10.018, 7.561, 20.265], [5.863, 4.046, 23.829], [7.784, 3.253, 16.614], [8.303, 4.044, 23.873], [1.901, 9.292, 23.454], [1.643, 4.289, 19.128], [0.609, 7.543, 23.821], [7.541, 2.022, 19.129], [2.076, 9.392, 18.732], [0.282, 5.764, 19.682], [8.73, 0.693, 15.61], [5.776, 4.014, 16.885], [0.652, 5.788, 21.865], [1.629, 4.32, 16.13], [1.902, 5.791, 23.453], [7.158, 5.794, 23.454], [2.283, 1.545, 18.963], [4.757, 2.624, 17.975], [5.963, 3.453, 14.767], [9.739, 0.544, 22.348], [3.374, 9.296, 22.068], [3.05, 0.544, 23.883], [3.375, 5.795, 22.067], [0.649, 2.291, 21.866], [8.305, 0.542, 23.876], [4.49, 0.544, 22.36], [10.161, 0.581, 20.213], [1.613, 8.442, 16.944], [0.728, 2.321, 19.624], [0.348, 9.315, 19.618], [4.49, 4.046, 22.357], [4.692, 4.097, 20.335], [5.699, 5.9, 19.746], [4.963, 0.519, 19.961], [0.651, 9.289, 21.866], [8.622, 2.293, 22.06], [1.903, 2.293, 23.453], [3.048, 7.544, 23.882], [2.652, 5.305, 17.634], [0.996, 5.937, 14.592], [10.148, 8.917, 17.778], [0.607, 1.9, 14.7], [6.812, 5.661, 16.238], [6.836, 0.594, 12.534], [9.462, 5.497, 15.169], [9.724, 0.312, 13.218], [7.081, 5.718, 13.426], [8.918, 7.259, 16.692], [8.604, 10.406, 11.553], [4.687, 5.369, 13.086], [4.813, 9.115, 17.793], [5.245, 7.345, 16.559], [3.673, 0.59, 17.672], [6.562, 1.358, 14.694], [5.25, 7.255, 14.162], [4.939, 1.3, 10.856], [2.304, 0.668, 14.258], [9.763, 3.985, 20.215], [7.633, 9.778, 18.751]]}, "structure_after_r2SCAN": {"cell_angstrom": [10.5, 10.5, 29.0], "elements": "O O Si O O O O O O O Si O O O Si Si O O Si Si O O Si Si O O Si O Si Si O Si Si Si Si Si O Si Si O Si O Si O O O O O Si O O O O O O Si O O O O O O O Si O O Si O O O O O O Hf Hf Hf O O O Hf O O O O O Hf O O O Hf Hf Hf O O O Hf O O O O O Hf O O O O O O O Hf O O O O Hf O Hf O O Hf Hf O O O Hf O O O O O Hf O Hf Hf Hf Hf O Hf O O O Hf O Hf Dy O O O O O O O Dy Dy Y O Y Y Y O O Dy O O", "tags": "10100010110100101111011010000011100011111111101011110000100000100001011122112221211122111112122221211212212122121111121221112222222111121112222111111111111111111111", "positions_angstrom": [[8.315, 8.581, 10.026], [10.096, 2.97, 6.041], [1.483, 9.798, 11.077], [10.276, 7.886, 8.164], [8.275, 9.634, 7.52], [0.673, 5.413, 7.282], [5.442, 4.03, 10.602], [6.567, 9.819, 5.376], [1.104, 6.566, 9.808], [1.586, 0.89, 11.571], [7.968, 6.648, 6.39], [8.766, 2.933, 13.808], [10.433, 0.871, 7.585], [6.603, 4.826, 8.382], [7.011, 7.607, 13.812], [10.237, 1.318, 6.03], [3.411, 2.38, 15.501], [4.626, 0.836, 13.413], [5.433, 0.433, 12.088], [0.473, 7.054, 11.246], [8.426, 7.992, 5.534], [3.079, 7.27, 16.109], [4.473, 2.747, 10.208], [3.906, 7.888, 7.94], [0.263, 8.769, 11.467], [9.047, 0.356, 5.406], [1.273, 0.52, 8.416], [5.052, 3.951, 6.56], [8.095, 9.594, 5.908], [8.754, 8.41, 8.472], [7.636, 8.414, 15.048], [4.183, 8.339, 11.066], [1.597, 2.334, 10.684], [2.573, 0.771, 5.876], [4.541, 2.48, 7.011], [5.128, 10.182, 6.041], [2.813, 9.106, 11.602], [9.849, 1.731, 14.248], [8.011, 7.3, 11.113], [7.633, 8.269, 12.377], [6.793, 4.753, 9.98], [4.34, 6.88, 11.642], [3.04, 3.911, 15.219], [3.028, 3.06, 10.926], [1.276, 6.543, 12.478], [2.347, 10.496, 7.312], [9.059, 1.466, 10.095], [4.578, 6.407, 7.791], [9.37, 3.024, 9.946], [8.094, 3.926, 10.456], [6.903, 6.276, 10.561], [1.696, 1.88, 9.138], [7.896, 7.128, 7.959], [5.435, 1.147, 6.723], [3.135, 2.264, 6.215], [9.962, 4.317, 7.003], [5.32, 9.411, 11.533], [4.354, 2.448, 8.617], [2.32, 7.533, 7.701], [6.473, 6.124, 6.032], [8.878, 5.3, 6.28], [1.109, 0.936, 5.195], [4.119, 8.431, 9.437], [0.96, 6.769, 8.176], [9.624, 3.639, 8.45], [4.681, 8.892, 6.926], [5.628, 5.337, 7.183], [0.277, 3.256, 10.834], [3.78, 10.468, 5.117], [9.418, 6.554, 11.233], [2.959, 4.496, 13.716], [1.206, 9.856, 9.494], [6.179, 6.229, 21.686], [7.434, 2.727, 23.268], [8.91, 4.139, 18.214], [5.961, 2.83, 19.553], [8.902, 6.231, 21.873], [6.179, 2.728, 21.686], [6.142, 0.978, 23.642], [6.136, 9.535, 19.303], [6.14, 7.984, 23.642], [10.183, 2.621, 17.887], [9.692, 6.002, 17.988], [1.762, 7.147, 18.261], [0.887, 4.48, 23.634], [10.018, 7.979, 22.161], [6.621, 1.132, 16.617], [4.985, 7.975, 20.101], [4.229, 4.889, 15.835], [8.165, 4.708, 14.639], [8.399, 1.119, 17.497], [7.436, 9.726, 23.268], [2.732, 10.26, 15.853], [3.654, 2.73, 21.882], [6.182, 9.724, 21.684], [10.016, 4.479, 22.16], [0.888, 0.979, 23.635], [0.5, 8.059, 15.47], [8.904, 9.728, 21.874], [7.015, 4.751, 18.651], [6.935, 7.692, 18.395], [4.766, 7.982, 22.172], [4.852, 6.049, 17.881], [8.583, 7.977, 23.691], [3.328, 4.479, 23.694], [10.264, 7.98, 20.082], [6.14, 4.482, 23.643], [8.009, 3.633, 16.431], [8.581, 4.479, 23.686], [2.178, 9.728, 23.267], [1.901, 4.701, 19.025], [0.886, 7.979, 23.635], [7.821, 2.431, 18.953], [2.284, 9.788, 18.564], [0.518, 6.188, 19.519], [9.028, 1.073, 15.508], [6.004, 4.4, 16.717], [0.93, 6.223, 21.678], [1.828, 4.602, 16.101], [2.18, 6.227, 23.266], [7.435, 6.229, 23.267], [2.54, 1.952, 18.845], [5.028, 2.993, 17.8], [6.174, 3.787, 14.588], [10.017, 0.98, 22.162], [3.651, 9.732, 21.882], [3.327, 0.98, 23.697], [3.652, 6.231, 21.88], [0.926, 2.727, 21.68], [8.583, 0.978, 23.689], [4.768, 0.98, 22.173], [10.396, 1.023, 20.021], [1.808, 8.785, 16.811], [0.991, 2.757, 19.467], [0.563, 9.749, 19.455], [4.768, 4.482, 22.17], [4.971, 4.527, 20.137], [5.984, 6.308, 19.56], [5.228, 0.936, 19.799], [0.928, 9.724, 21.68], [8.9, 2.728, 21.873], [2.18, 2.729, 23.266], [3.326, 7.979, 23.695], [2.906, 5.668, 17.506], [1.221, 6.249, 14.571], [10.351, 9.333, 17.612], [0.836, 2.259, 14.455], [7.023, 6.027, 16.038], [6.977, 0.688, 12.509], [9.674, 5.832, 15.069], [9.89, 0.56, 13.126], [7.268, 6.034, 13.328], [9.098, 7.648, 16.57], [8.724, 10.425, 11.561], [4.859, 5.546, 13.247], [5.045, 9.534, 17.652], [5.472, 7.768, 16.45], [3.872, 0.968, 17.532], [6.831, 1.672, 14.597], [5.412, 7.549, 14.128], [5.059, 1.396, 10.831], [2.514, 0.95, 14.147], [9.994, 4.41, 20.026], [7.914, 10.157, 18.68]]}, "notes_on_the_results": {"known_limit": "Where our DFT code holds a lanthanide's 4f shell in the core, it uses pslibrary's PAW files with an added f projector. That projector was set by agreement with VASP, so a repeat in VASP isn't wholly independent. "}, "run_times": ["melt and quench of 2 cells with the learned potential PET-MAD, 64 runs (164 atoms): 2,441 to 5,552 s each on 4 vCPUs (AMD EPYC, Intel Xeon).", "r²SCAN relaxation in our DFT code, 128 runs (164 atoms): 108 to 2,228 s each on 16 vCPUs (AMD EPYC, Intel Xeon).", "HSE06 single point in our DFT code, 4 runs (164 atoms): 458 to 1,429 s each on 16 vCPUs (AMD EPYC, Intel Xeon)."]}